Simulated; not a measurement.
{"formula": "C20H13NO2", "space_group": "P2_1", "property": "refractive index and optical absorption", "method": {"name": "r²SCAN+rVV10 by independent particles, moved to HSE06's gap, without excitons, local fields, phonons or spin–orbit coupling", "program": "dft", "known_error": "In our tests on three crystals of molecules or rare-gas atoms the refractive index was 6 to 9% too high, partly because their relaxed cells are denser than the measured ones."}, "notes": ["Local fields, which are strong in a molecule or a molecular ion, would lower the index most along its bonds, and can halve the birefringence, though they hardly changed a carbonate's.", "The onsets rest on HSE06's gap, which is too narrow in such crystals, and leave out excitons, which lower a real edge and so take back much of that error, or reverse it. In our two tests, that gap lay 0.3 and 0.4 eV above the measured edge of absorption.", "Coordinates of k are in the reciprocal axes of the conventional cell.", "The remaining notes are on the crystal's structure and ground state.", "In a crystal of molecules, the gap in r²SCAN+rVV10 was typically 35 to 45% narrower than by G₀W₀ in our tests."], "values": {"refractive_index_at_long_wavelengths": 1.92, "electronic_permittivity": 3.67, "refractive_index_at_589_nm": 2.09, "refractive_index_at_589_nm_by_polarisation": {"along b": 1.73, "nearly perpendicular to the bc plane": 2.05, "at 6° from c": 2.43}, "birefringence_at_long_wavelengths": 0.489, "birefringence_at_589_nm": 0.693, "abbe_number": 4.2, "onset_of_direct_absorption_at_1_per_μm_eV": 2.88, "onset_above_band_gap_eV": 0.12, "onset_of_direct_absorption_at_10_per_μm_eV": 2.88, "direct_absorption_at_589_nm_per_μm": 0, "efficiency_of_an_ideal_solar_cell_0.5_μm_thick_by_direct_absorption_percent": 5.8}, "structure": {"cell": {"a": 7.64, "b": 7.515, "c": 12.86, "beta": 102.94}, "sites": [["C", "2a", 0.0056, 0, 0.2926], ["C", "2a", 0.0291, 0.5142, 0.2978], ["C", "2a", 0.0309, 0.0557, 0.819], ["C", "2a", 0.0303, 0.1651, 0.9934], ["C", "2a", 0.0599, 0.6381, 0.1123], ["C", "2a", 0.0515, 0.9033, 0.4763], ["C", "2a", 0.1182, 0.9737, 0.3918], ["C", "2a", 0.1314, 0.3628, 0.541], ["C", "2a", 0.1351, 0.9314, 0.6766], ["C", "2a", 0.1758, 0.4528, 0.7263], ["C", "2a", 0.1754, 0.8767, 0.58], ["C", "2a", 0.2077, 0.1084, 0.0315], ["C", "2a", 0.2097, 0.0001, 0.8577], ["C", "2a", 0.242, 0.3849, 0.6417], ["C", "2a", 0.2677, 0.9252, 0.7685], ["C", "2a", 0.2959, 0.473, 0.8349], ["C", "2a", 0.2996, 0.0244, 0.9636], ["C", "2a", 0.3453, 0.8015, 0.5873], ["C", "2a", 0.3963, 0.7221, 0.4991], ["C", "2a", 0.4796, 0.7902, 0.6856], ["H", "2a", 0.0377, 0.7338, 0.9528], ["H", "2a", 0.0602, 0.0573, 0.2292], ["H", "2a", 0.072, 0.6336, 0.3452], ["H", "2a", 0.1449, 0.4242, 0.3126], ["H", "2a", 0.1972, 0.6835, 0.1406], ["H", "2a", 0.1872, 0.3089, 0.4773], ["H", "2a", 0.2577, 0.0129, 0.4044], ["H", "2a", 0.2641, 0.3728, 0.8896], ["H", "2a", 0.2734, 0.1336, 0.1141], ["H", "2a", 0.2791, 0.6026, 0.8698], ["H", "2a", 0.3824, 0.3479, 0.6541], ["H", "2a", 0.4365, 0.4575, 0.8315], ["H", "2a", 0.4374, 0.9809, 0.9908], ["O", "2a", 0.3719, 0.225, 0.3015], ["O", "2a", 0.4335, 0.863, 0.7755], ["N", "2a", 0.4389, 0.6509, 0.4286]], "relaxed_in": "r²SCAN+rVV10", "starting_structure": "a measured one from the Crystallography Open Database"}, "ground_state": {"method": "r²SCAN+rVV10", "program": "dft", "energy_above_hull_meV_per_atom": 219, "magnetic_order": "none"}, "notes_on_the_results": {"notes": ["Every transition is moved up by 0.59 eV, which makes the least direct gap 2.88 eV, as in HSE06. The band gap in HSE06 is 2.76 eV, and without phonons nothing is absorbed between the two.", "The transition across r²SCAN+rVV10's least direct gap, at the zone-boundary point k = (0, 0, 0.5), is allowed: its Kane energy 2|p|²/m is 1.04 eV, as a mean over polarisations.", "Some polarisation reaches 1 per μm at 2.88 eV, and at 2.96 eV all of them do, a spread of 0.08 eV. The first polarisation lies at 24° from c and the last at 36° from a, 88° apart.", "Up to 10 eV, the mean ε₂, smoothed by 0.1 eV, has 6 peaks, of which the lowest in energy and the most prominent are 6.1 at 3.0 eV, 1.4 at 4.1 eV, 3.5 at 5.7 eV and 1.8 at 8.7 eV.", "Sunlight (AM1.5G) offers 3.4 mA/cm² above the band gap of 2.76 eV, of which a film 500 nm thick on a mirror, with no reflection at its front, absorbs 2.6 by direct transitions. With only the radiative loss of a perfect absorber with that gap, a film's efficiency would be 5.8%.", "The remaining notes are on the crystal's structure and ground state.", "Its volume ends 6% smaller than in the measured structure from which it began. The calculation leaves out thermal and zero-point expansion."]}, "run_times": {"this_property": ["HSE06 single point with band energies (72 atoms, 12 k-points, bands at 8 k-points): 64 s on 32 vCPUs (Intel Xeon).", "r²SCAN+rVV10 single point with independent-particle optics (72 atoms, 24 k-points, 284 bands, k·p interpolation between the k-points): 51 s on 16 vCPUs (AMD EPYC).", "r²SCAN+rVV10 single point with independent-particle optics (72 atoms, 24 k-points, 1 k-point for the optics, 93 empty bands): 30 s on 16 vCPUs (AMD EPYC).", "Together these used 56 vCPU-minutes."]}}